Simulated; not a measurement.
{"material": "amorphous SiO₂/largely crystalline HfO₂ with an oxide layer of 75% Ga and 25% Te", "family": "dipole layers between amorphous silica and largely crystalline hafnia", "design": {"dopant": "Te", "codopant": "Ga", "share": 75}, "added_cations_1e14_per_cm2": {"Ga": 5.44, "Te": 1.81}, "method": "Learned potentials made this structure. NEP89 quenched the two films, and PET-MAD relaxed them, and then, with every mass set to 25 u, melted the middle of the stack at 5000 K, held it at 3200 K for 4.5 ps, cooled it to 1400 K in 9 ps and then to 100 K, and relaxed it. r²SCAN at 500 eV (PAW, Γ point, dipole correction) then relaxed it for up to 12 steps, towards 0.12 eV/Å. Atoms tagged 0 stayed where the potentials put them, and those tagged 2 moved as one body. The undoped stacks' and crystalline oxides' values were calculated beforehand in the DFT code, with the same PAW files. A threshold shift is the vacuum step of a blank, which is the same stack with a layer of HfO₂, less this stack's.", "check_against_measurements": "This method missed its check: for six elements, differences between mean shifts were 0.32 V off, where 0.25 was allowed and predicting no change gives 0.44. That supports a large change's direction, and not its size. The other quantities are unchecked. No measured shift was compared for Ga. No measured shift was compared for Te.", "limits": "There is no silicon channel, gate metal or fixed charge, and the layer was put at the interface by hand. The potentials have no explicit long-range electrostatics. PET-MAD's energies favour large dipoles more than r²SCAN's do, so it probably exaggerates differences between layers. The slab's free faces can set its gap. The melt's height is fixed by an assumed volume for each oxide, which the added thickness mostly repeats.", "note": "This is one small glass. Its step scatters from glass to glass by 0.6 to 1.2 V, depending on the layer, so only the mean of many is a prediction. A state's shares are as the DFT code divides it among the atoms, and another division would give other shares.", "zero_of_the_shifts": "The blank only adds HfO₂ to HfO₂, which should shift nothing, yet its vacuum step lies 0.26 ± 0.05 V from that of the stack with no layer, for an unknown cause. So the zero of these shifts is unsure by about that much, and those from the blank were mostly more negative than the measured ones. This layer's mean shift is negative from the blank and positive from the stack with no layer, so the calculation doesn't show which way it moves a threshold.", "threshold_shift_of_all_cells_V": {"mean": -0.071, "standard_error": 0.067, "cells": 128, "mean_from_the_stack_with_no_layer": 0.193}, "r2SCAN": {"vacuum_step_hafnia_less_silica_eV": -1.753, "slab_gap_eV": 3.625, "highest_filled_state_shares": {"Si": 0.01, "O": 0.95, "Hf": 0.02, "Ga": 0.01, "Te": 0.0}, "lowest_empty_state_shares": {"Si": 0.03, "O": 0.45, "Hf": 0.01, "Ga": 0.01, "Te": 0.5}, "threshold_shift_V": -0.079, "largest_force_left_eV_per_angstrom": 0.048, "dopants": {"Ga": {"effective_coordination_number": 4.21, "oxygen_bond_angstrom": 1.871, "share_of_its_oxygens_on_Si": 0.39, "share_of_its_oxygens_on_Hf": 0.52}, "Te": {"effective_coordination_number": 3.47, "oxygen_bond_angstrom": 1.959, "share_of_its_oxygens_on_Si": 0.57, "share_of_its_oxygens_on_Hf": 0.14}}, "Si_O_Si_bridges": 40, "oxygens_on_one_Si": 17, "O_O_bonds": 0}, "structure_from_the_learned_potentials": {"cell_angstrom": [10.5, 10.5, 29.0], "elements": "Si O O O O Si O Si O O O O O O O O Si O O O O Si Si O Si Si Si Si O O O O O O O O O Si O O O Si Si O O O Si O Si Si Si Si O O Si O O O O O O O Si Si O O Si Si O Si O O Hf O O O Hf O O Hf O Hf Hf Hf O O O Hf Hf Hf O O O O O O O O O O O Hf O Hf Hf O O O Hf Hf O Hf O Hf O O O O O Hf Hf O O O O O Hf O O O O Hf Hf O Hf O O O O O O O Hf Hf O O Ga O O Te Ga O O Te O O Ga O O Ga Ga O Ga O O", "tags": "111110011001101000000000011101110111111111001001100110110110101100000001212111111121211212121212122122221121111111212222212221112212211122221222111111111111111111111", "positions_angstrom": [[1.638, 9.402, 11.345], [6.485, 3.606, 16.21], [6.587, 7.947, 16.905], [0.472, 8.249, 11.411], [4.366, 0.206, 10.59], [8.188, 0.898, 6.876], [1.486, 5.811, 5.228], [4.808, 0.42, 12.163], [1.23, 3.331, 10.652], [5.612, 6.841, 7.224], [10.018, 4.666, 8.487], [8.933, 4.291, 13.706], [4.191, 8.169, 15.447], [2.063, 1.444, 7.847], [8.706, 9.163, 10.403], [3.98, 1.221, 5.899], [5.26, 0.381, 6.47], [0.76, 6.857, 7.543], [5.217, 0.581, 8.07], [10.128, 4.132, 5.98], [8.543, 2.496, 7.203], [6.962, 6.324, 8.023], [1.515, 7.2, 6.137], [6.756, 0.891, 6.064], [4.861, 9.972, 9.178], [1.864, 4.748, 11.18], [10.373, 2.509, 10.838], [0.026, 0.539, 13.265], [9.312, 0.175, 5.902], [4.635, 1.972, 12.594], [7.841, 5.653, 11.644], [3.219, 4.012, 11.845], [3.102, 7.544, 6.35], [9.227, 10.103, 13.058], [3.771, 3.566, 15.837], [3.037, 8.532, 11.291], [6.23, 9.326, 9.727], [9.07, 4.676, 12.139], [1.621, 10.315, 10.021], [10.321, 1.555, 9.509], [6.499, 5.561, 9.367], [5.174, 4.3, 15.502], [1.259, 4.335, 5.941], [4.125, 8.691, 8.485], [1.701, 5.633, 9.782], [7.865, 5.227, 7.157], [2.407, 1.551, 6.217], [4.238, 7.62, 17.99], [5.088, 7.411, 16.564], [0.943, 5.465, 8.364], [9.067, 4.085, 7.236], [7.719, 9.159, 9.171], [7.291, 8.677, 14.294], [0.387, 9.993, 7.766], [9.566, 0.933, 16.234], [8.421, 10.259, 16.318], [1.448, 0.438, 5.521], [10.428, 1.809, 12.298], [5.785, 4.021, 11.36], [7.754, 7.709, 8.455], [0.186, 5.236, 12.013], [8.077, 10.421, 8.222], [6.345, 5.488, 10.969], [4.656, 3.577, 12.439], [0.643, 8.482, 5.584], [5.111, 9.277, 6.145], [0.287, 9.986, 6.143], [4.492, 8.036, 7.028], [2.027, 2.975, 5.483], [0.948, 0.635, 8.768], [1.867, 4.512, 7.444], [3.232, 1.131, 18.112], [8.461, 9.789, 22.234], [0.633, 10.056, 19.727], [4.581, 9.782, 23.72], [8.846, 4.529, 17.947], [9.764, 1.188, 19.602], [2.208, 6.253, 16.534], [3.021, 4.598, 18.279], [7.53, 9.573, 18.254], [5.758, 10.102, 18.987], [2.495, 6.554, 18.563], [0.627, 1.028, 23.331], [1.682, 8.043, 15.79], [7.346, 1.04, 21.951], [0.752, 6.222, 19.547], [5.627, 0.254, 15.457], [5.878, 1.035, 23.344], [7.333, 3.039, 18.039], [3.218, 6.273, 22.24], [0.487, 2.768, 19.395], [1.772, 9.775, 23.758], [5.681, 2.563, 19.043], [4.581, 6.277, 23.722], [3.709, 6.247, 20.146], [1.773, 6.273, 23.759], [8.751, 6.253, 20.04], [7.026, 6.289, 23.772], [1.776, 2.774, 23.758], [6.632, 7.758, 19.391], [4.631, 4.533, 21.757], [0.629, 8.026, 23.335], [4.627, 1.03, 21.759], [0.628, 4.526, 23.334], [1.843, 10.327, 18.087], [1.434, 8.288, 18.053], [4.584, 2.785, 23.714], [1.953, 7.688, 13.851], [7.651, 6.434, 18.238], [10.226, 8.149, 19.644], [9.07, 3.466, 11.04], [4.459, 1.038, 19.61], [9.363, 7.255, 13.231], [4.556, 4.342, 19.614], [9.874, 1.04, 21.747], [6.319, 4.947, 18.71], [9.878, 8.034, 21.752], [4.631, 8.025, 21.762], [9.831, 9.789, 23.705], [5.878, 4.535, 23.346], [8.464, 6.289, 22.24], [10.323, 8.266, 15.583], [7.349, 8.037, 21.954], [7.027, 2.786, 23.767], [7.024, 9.786, 23.764], [0.098, 0.755, 17.503], [10.029, 4.466, 19.677], [3.458, 9.646, 20.042], [2.1, 1.025, 21.943], [9.832, 6.283, 23.713], [8.537, 2.961, 20.096], [8.462, 2.79, 22.236], [3.217, 9.776, 22.241], [2.418, 9.957, 16.067], [9.227, 4.305, 15.677], [2.359, 6.159, 12.078], [9.876, 4.537, 21.751], [2.104, 8.024, 21.95], [7.348, 4.542, 21.956], [2.1, 4.525, 21.945], [3.466, 2.774, 20.234], [9.834, 2.785, 23.707], [5.88, 8.033, 23.349], [3.216, 2.777, 22.236], [5.243, 6.619, 11.447], [8.42, 6.157, 16.038], [4.939, 8.389, 19.732], [6.36, 0.004, 12.49], [9.005, 8.061, 18.104], [3.79, 7.376, 12.606], [4.023, 9.996, 15.079], [10.456, 0.946, 14.844], [5.159, 4.29, 13.844], [7.172, 0.07, 14.301], [8.66, 9.702, 20.05], [3.953, 10.018, 13.235], [9.146, 8.624, 11.997], [5.166, 5.86, 16.056], [8.037, 1.118, 18.458], [0.668, 6.913, 12.746], [8.702, 7.682, 15.012], [1.356, 10.268, 12.71], [2.326, 4.357, 16.51], [8.812, 2.395, 16.326], [0.62, 4.138, 15.979]]}, "structure_after_r2SCAN": {"cell_angstrom": [10.5, 10.5, 29.0], "elements": "Si O O O O Si O Si O O O O O O O O Si O O O O Si Si O Si Si Si Si O O O O O O O O O Si O O O Si Si O O O Si O Si Si Si Si O O Si O O O O O O O Si Si O O Si Si O Si O O Hf O O O Hf O O Hf O Hf Hf Hf O O O Hf Hf Hf O O O O O O O O O O O Hf O Hf Hf O O O Hf Hf O Hf O Hf O O O O O Hf Hf O O O O O Hf O O O O Hf Hf O Hf O O O O O O O Hf Hf O O Ga O O Te Ga O O Te O O Ga O O Ga Ga O Ga O O", "tags": "111110011001101000000000011101110111111111001001100110110110101100000001212111111121211212121212122122221121111111212222212221112212211122221222111111111111111111111", "positions_angstrom": [[1.674, 9.364, 11.281], [6.515, 3.693, 16.004], [6.58, 8.025, 16.678], [0.506, 8.215, 11.31], [4.336, 0.238, 10.542], [8.188, 0.898, 6.876], [1.486, 5.811, 5.228], [4.807, 0.454, 12.092], [1.236, 3.32, 10.592], [5.612, 6.841, 7.224], [10.018, 4.666, 8.487], [8.89, 4.286, 13.563], [4.193, 8.24, 15.243], [2.063, 1.444, 7.847], [8.734, 9.198, 10.362], [3.98, 1.221, 5.899], [5.26, 0.381, 6.47], [0.76, 6.857, 7.543], [5.217, 0.581, 8.07], [10.128, 4.132, 5.98], [8.543, 2.496, 7.203], [6.962, 6.324, 8.023], [1.515, 7.2, 6.137], [6.756, 0.891, 6.064], [4.861, 9.972, 9.178], [1.928, 4.713, 11.089], [10.362, 2.525, 10.762], [0.054, 0.541, 13.154], [9.312, 0.175, 5.902], [4.697, 2.0, 12.564], [7.876, 5.715, 11.536], [3.334, 3.976, 11.592], [3.102, 7.544, 6.35], [9.262, 10.097, 12.965], [3.797, 3.632, 15.641], [3.067, 8.473, 11.224], [6.226, 9.321, 9.732], [9.076, 4.699, 12.016], [1.652, 10.313, 9.988], [10.304, 1.551, 9.461], [6.483, 5.527, 9.319], [5.194, 4.376, 15.316], [1.259, 4.335, 5.941], [4.125, 8.691, 8.485], [1.743, 5.651, 9.751], [7.865, 5.227, 7.157], [2.407, 1.551, 6.217], [4.214, 7.716, 17.759], [5.085, 7.486, 16.352], [0.943, 5.465, 8.364], [9.067, 4.085, 7.236], [7.714, 9.162, 9.16], [7.315, 8.735, 14.116], [0.387, 9.993, 7.766], [9.593, 0.994, 16.071], [8.438, 10.33, 16.122], [1.448, 0.438, 5.521], [10.428, 1.82, 12.213], [5.922, 3.967, 11.282], [7.754, 7.709, 8.455], [0.184, 5.227, 11.914], [8.077, 10.421, 8.222], [6.376, 5.472, 10.91], [4.724, 3.584, 12.299], [0.643, 8.482, 5.584], [5.111, 9.277, 6.145], [0.287, 9.986, 6.143], [4.492, 8.036, 7.028], [2.027, 2.975, 5.483], [0.948, 0.635, 8.768], [1.867, 4.512, 7.444], [3.216, 1.26, 17.879], [8.448, 9.895, 21.977], [0.613, 10.131, 19.55], [4.567, 9.888, 23.463], [8.858, 4.618, 17.724], [9.76, 1.265, 19.363], [2.192, 6.332, 16.307], [3.029, 4.687, 18.034], [7.509, 9.654, 18.025], [5.73, 10.187, 18.76], [2.475, 6.622, 18.333], [0.613, 1.134, 23.074], [1.682, 8.153, 15.614], [7.333, 1.146, 21.694], [0.743, 6.285, 19.318], [5.682, 0.282, 15.325], [5.864, 1.141, 23.088], [7.35, 3.115, 17.84], [3.205, 6.379, 21.983], [0.478, 2.856, 19.192], [1.758, 9.881, 23.501], [5.662, 2.662, 18.784], [4.567, 6.383, 23.465], [3.703, 6.35, 19.898], [1.759, 6.379, 23.502], [8.742, 6.35, 19.8], [7.012, 6.395, 23.515], [1.762, 2.88, 23.501], [6.62, 7.853, 19.153], [4.617, 4.639, 21.5], [0.615, 8.132, 23.078], [4.613, 1.136, 21.502], [0.614, 4.632, 23.077], [1.886, 10.39, 17.958], [1.41, 8.356, 17.867], [4.57, 2.891, 23.456], [1.964, 7.728, 13.703], [7.646, 6.514, 18.006], [10.212, 8.229, 19.399], [9.06, 3.478, 10.934], [4.455, 1.162, 19.351], [9.403, 7.237, 13.146], [4.558, 4.44, 19.368], [9.86, 1.146, 21.49], [6.334, 5.028, 18.5], [9.864, 8.14, 21.494], [4.617, 8.131, 21.505], [9.817, 9.895, 23.448], [5.864, 4.641, 23.09], [8.45, 6.395, 21.983], [10.331, 8.377, 15.414], [7.335, 8.143, 21.697], [7.013, 2.892, 23.51], [7.01, 9.893, 23.507], [0.101, 0.8, 17.349], [10.033, 4.557, 19.435], [3.401, 9.757, 19.752], [2.086, 1.131, 21.686], [9.818, 6.39, 23.456], [8.517, 3.062, 19.844], [8.448, 2.896, 21.979], [3.203, 9.882, 21.984], [2.444, 10.034, 15.945], [9.228, 4.37, 15.505], [2.397, 6.046, 12.104], [9.862, 4.643, 21.494], [2.091, 8.13, 21.693], [7.335, 4.648, 21.699], [2.087, 4.631, 21.688], [3.461, 2.885, 19.984], [9.821, 2.891, 23.45], [5.866, 8.139, 23.092], [3.203, 2.883, 21.979], [5.225, 6.548, 11.376], [8.421, 6.23, 15.858], [4.919, 8.488, 19.467], [6.353, -0.003, 12.365], [8.99, 8.15, 17.87], [3.807, 7.317, 12.539], [4.045, 10.081, 14.962], [10.51, 0.985, 14.717], [5.157, 4.402, 13.666], [7.193, 0.12, 14.13], [8.642, 9.789, 19.809], [3.928, 10.082, 13.142], [9.184, 8.6, 11.922], [5.167, 5.931, 15.873], [8.01, 1.192, 18.255], [0.691, 6.881, 12.641], [8.713, 7.761, 14.868], [1.374, 10.252, 12.626], [2.337, 4.437, 16.267], [8.847, 2.459, 16.162], [0.627, 4.213, 15.751]]}, "run_times": ["melt and quench of 2 cells with the learned potential PET-MAD, 64 runs (165 atoms): 2,039 to 6,008 s each on 4 vCPUs (AMD EPYC, Intel Xeon).", "r²SCAN relaxation, 128 runs (165 atoms): 120 to 684 s each on 16 vCPUs (AMD EPYC, Intel Xeon).", "HSE06 single point, 4 runs (165 atoms): 611 to 783 s each on 16 vCPUs (AMD EPYC)."]}